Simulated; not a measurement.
{"formula": "V3W3Al", "space_group": "P-1", "property": "magnetic ground state among collinear orders", "method": {"name": "r²SCAN", "program": "dft", "known_error": "On metals of V to Ni other than oxides and halides in our tests, it told rightly whether a magnet has a net moment or is an antiferromagnet in 82 of 96, made strong magnets' net moments 14% too large on average, and gave moments to 13 of 22 that have no magnetic order. Its competing phases and elements may have used any of our builds. Put on one zero, their energies agreed within 0.13 meV per atom in nine of ten, but about one magnetic run in fifty ended in another state."}, "notes": ["The moments are spins alone, and a site's is that within a sphere whose radius is about 0.4 of its atom's shortest bond.", "A label such as V2 counts that element's sites, in the structure's order.", "The values with spin–orbit coupling rest on a further run, with no atom moved and the spins started along c. All the others leave it out.", "Plain r²SCAN's moments in the antiferromagnetic metals that we tested were about right where the measured ones are large, but 1 to 2 μB too high where those are about 2 μB or less. Plain r²SCAN also gives moments, small or large, to many metals that have no magnetic order."], "values": {"magnetic_order": "antiferromagnetic", "kind_of_order_is_decided_in_this_method": false, "net_moment_μB_per_formula_unit": 0.0, "site_moments_μB": {"V2": [0.27, -0.27], "V3": [0.19, -0.19]}, "with_spin_orbit": {"sizes_of_spin_moments_μB": {"V": {"from": 0.02, "to": 0.27}}}, "without_it_on_the_same_k_points": {"sizes_of_spin_moments_μB": {"V": {"from": 0.02, "to": 0.29}}}}, "structure": {"cell": {"a": 5.091, "b": 6.738, "c": 6.745, "alpha": 99.08, "beta": 101.98, "gamma": 110.57}, "sites": [["V", "2i", 0.0839, 0.4662, 0.3215], ["V", "2i", 0.2135, 0.4005, 0.961], ["V", "2i", 0.3415, 0.8109, 0.108], ["W", "2i", 0.0915, 0.9686, 0.8297], ["W", "2i", 0.2117, 0.8915, 0.4577], ["W", "2i", 0.3563, 0.324, 0.6083], ["Al", "2i", 0.4989, 0.2447, 0.2401]], "relaxed_in": "r²SCAN", "starting_structure": "a calculated one from the Alexandria database"}, "ground_state": {"method": "r²SCAN", "program": "dft", "energy_above_hull_meV_per_atom": 111}, "notes_on_the_results": {"notes": ["The magnetic order is undecided, since the lowest states are too close to rank with confidence. The values are for one of them. Spins are opposed in half of the V2–V3 pairs at 2.58 Å and in all of the V2–V2 pairs at 2.64 Å. The spins form alternating (1 0 −1) layers, 2.2 Å apart. DFT often gives a metal weak moments that the real one lacks, so this one's may not be real.", "This is the lowest state found from 12 collinear starts. With the full k-points, and relaxed only where that promised a gain, this state lies 0.6 meV per magnetic atom below the state without moments. Relaxing this order promised next to no gain, so its structure is the one to which the parallel start relaxed. The atoms that count as magnetic here are 2/3 of the V."]}}